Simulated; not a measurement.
{"material": "amorphous Sc₀.₇Mg₀.₃O₀.₈₂N₀.₃₅ on GaN", "family": "amorphous insulators on GaN and silicon carbide", "design": {"channel": "GaN", "host": "Sc", "guest": "Mg", "share": 0.3, "nitrogen": 0.3}, "what": "one cell of amorphous Sc₀.₇Mg₀.₃O₀.₈₂N₀.₃₅", "formula": "Mg16Sc37N19O43", "method": "Quenched from the melt with the learned potential PET-MAD, which also gave the vibrations, and relaxed with its cell in r²SCAN (our DFT code). The gap with vibrations is from one snapshot, so its difference from the gap at rest is noisy. A gap is at Γ. It passes over one filled level for every 20 anions, and up to as many empty ones that are spread over fewer than ten atoms. The optical permittivity is from r²SCAN in VASP.", "check_against_measurements": {"summary": "Barriers for holes were compared with 18 photoemission values from three groups, mostly of simple oxides on GaN. A change of insulator within one group's values was 0.63 eV off, against 1.03 eV for predicting no change, but among the metal oxides alone it was hardly better than predicting no change. Barriers for electrons failed the same check (1.6 eV off, no better than no change), and oxynitrides, the interface's own dipole and the other properties are unchecked.", "properties": {"barrier for holes": {"bar": "missed, with an error in a change of 0.63 eV, where 0.5 was allowed and predicting no change gives 1.03", "least_change_taken_as_resolved": "0.65 eV"}}, "failed": {"barrier for electrons": "an error in a change of 1.63 eV, against a bar of 0.50 and 1.60 for predicting no change"}}, "known_limit": "Against 12 measured cases on GaN and SiC, ten of this method's conduction edges were within about 0.8 eV, as often high as low. MgO's was about 3 eV too low, and that of an oxide of Al and Ti 1.5 eV too high. So a change in the barrier for electrons between insulators was no better than predicting none.", "caveats": ["By our own rule, a cell is partly crystallised if its cations' strongest Bragg peak is over half a perfect crystal's. Glassy ones have 0.15 to 0.4 of it, and some lie between.", "The hybrid's gaps of these glasses can miss those of real films by about 2 eV either way. Silica's is 9.9 eV against a measured 8.9 (Afanas'ev and Stesmans, 2000), and MgO's barriers on GaN are 2.3 eV for holes and 0.1 for electrons, against a measured 1.2 and 2.8 (Supardan and colleagues, 2019)."], "quench_ps": 13.8, "partly_crystallised": false, "gap_ev": {"r2scan": 2.925, "hse06": 3.725, "dielectric_dependent_pbe0": 4.138, "dielectric_dependent_pbe0_with_vibrations": 4.019}, "cations": {"Mg": {"anions_around": 4.438, "median_bond_angstrom": 2.069}, "Sc": {"anions_around": 5.459, "median_bond_angstrom": 2.136}}, "largest_force_left_ev_angstrom": 0.03, "structure_from_learned_potential": {"lattice_angstrom": [[11.264, 0.0, 0.0], [0.0, 11.264, 0.0], [0.0, 0.0, 11.264]], "sites_fractional": [["O", 0.3286, 0.3903, 0.9588], ["O", 0.0791, 0.273, 0.4673], ["O", 0.5451, 0.5115, 0.511], ["N", 0.2839, 0.0671, 0.4506], ["Mg", 0.6452, 0.4402, 0.3685], ["O", 0.9161, 0.9741, 0.7904], ["O", 0.6694, 0.7989, 0.5261], ["Mg", 0.2811, 0.9331, 0.3165], ["Sc", 0.9393, 0.5938, 0.2913], ["Mg", 0.9179, 0.5424, 0.9652], ["N", 0.2509, 0.0877, 0.9585], ["Mg", 0.0229, 0.7411, 0.4944], ["Sc", 0.6977, 0.5793, 0.8247], ["Sc", 0.7466, 0.6376, 0.4885], ["Mg", 0.4254, 0.025, 0.8687], ["O", 0.7401, 0.9273, 0.923], ["Mg", 0.6554, 0.3269, 0.9007], ["Sc", 0.137, 0.1226, 0.8142], ["Sc", 0.218, 0.6619, 0.8384], ["Sc", 0.9296, 0.9372, 0.9707], ["O", 0.8098, 0.4271, 0.8686], ["N", 0.1525, 0.8437, 0.4162], ["O", 0.0853, 0.8409, 0.9138], ["O", 0.7917, 0.9927, 0.348], ["Sc", 0.6115, 0.8108, 0.9722], ["Sc", 0.4228, 0.7417, 0.1233], ["O", 0.031, 0.0779, 0.2843], ["N", 0.9084, 0.7826, 0.6314], ["O", 0.8162, 0.4828, 0.4023], ["N", 0.182, 0.9313, 0.1595], ["O", 0.9863, 0.2337, 0.7617], ["Mg", 0.9256, 0.618, 0.7007], ["O", 0.8104, 0.26, 0.559], ["Sc", 0.698, 0.1313, 0.4313], ["Sc", 0.8629, 0.0785, 0.2033], ["O", 0.6528, 0.4154, 0.191], ["Sc", 0.3692, 0.2141, 0.0277], ["Sc", 0.9037, 0.2525, 0.9256], ["N", 0.3326, 0.5718, 0.4131], ["O", 0.1808, 0.9944, 0.6847], ["Sc", 0.7843, 0.8303, 0.7605], ["N", 0.8755, 0.7503, 0.3796], ["O", 0.7492, 0.1908, 0.8076], ["N", 0.4568, 0.1575, 0.1793], ["Mg", 0.1035, 0.7145, 0.0473], ["Sc", 0.1622, 0.4252, 0.042], ["O", 0.0818, 0.5908, 0.4278], ["Sc", 0.0375, 0.8734, 0.2625], ["N", 0.8406, 0.5667, 0.1336], ["N", 0.4762, 0.2794, 0.6307], ["Sc", 0.3331, 0.1265, 0.6219], ["Sc", 0.5427, 0.9755, 0.1983], ["Sc", 0.8298, 0.8964, 0.4969], ["Sc", 0.6548, 0.5994, 0.1541], ["O", 0.7483, 0.2607, 0.0377], ["Sc", 0.2582, 0.8649, 0.5684], ["O", 0.2057, 0.4996, 0.1993], ["Sc", 0.427, 0.1679, 0.3591], ["N", 0.2414, 0.2351, 0.7369], ["O", 0.6067, 0.6264, 0.9769], ["Mg", 0.4549, 0.5301, 0.9529], ["Mg", 0.1193, 0.3357, 0.6462], ["O", 0.7033, 0.0372, 0.5959], ["Mg", 0.6016, 0.425, 0.6456], ["O", 0.9885, 0.398, 0.2706], ["O", 0.3364, 0.3349, 0.3534], ["N", 0.4503, 0.8973, 0.0005], ["O", 0.3731, 0.7826, 0.2882], ["N", 0.1687, 0.7312, 0.6702], ["N", 0.5459, 0.0227, 0.3843], ["O", 0.9856, 0.3757, 0.023], ["Sc", 0.0472, 0.8715, 0.7231], ["O", 0.2744, 0.7199, 0.0093], ["Sc", 0.3662, 0.3617, 0.7679], ["Sc", 0.5833, 0.1509, 0.7125], ["Sc", 0.2558, 0.9071, 0.0008], ["Sc", 0.8442, 0.3891, 0.1546], ["N", 0.5244, 0.1776, 0.905], ["O", 0.8955, 0.9, 0.1461], ["Mg", 0.3709, 0.4757, 0.2486], ["Sc", 0.5491, 0.9323, 0.5446], ["O", 0.9576, 0.0242, 0.5483], ["Mg", 0.1937, 0.5799, 0.5628], ["O", 0.0946, 0.5726, 0.9418], ["Mg", 0.4691, 0.7198, 0.7146], ["O", 0.5571, 0.4437, 0.8196], ["O", 0.4555, 0.5668, 0.1338], ["O", 0.5863, 0.2698, 0.3738], ["Mg", 0.864, 0.1136, 0.675], ["Sc", 0.1578, 0.3505, 0.304], ["O", 0.0074, 0.4697, 0.661], ["Sc", 0.6244, 0.2402, 0.1919], ["O", 0.63, 0.6196, 0.3375], ["N", 0.6124, 0.7985, 0.1589], ["Sc", 0.9048, 0.3285, 0.417], ["O", 0.0644, 0.7028, 0.209], ["O", 0.6853, 0.0658, 0.1412], ["Sc", 0.6819, 0.0964, 0.9625], ["O", 0.197, 0.2687, 0.1452], ["Sc", 0.4759, 0.6775, 0.4168], ["O", 0.8517, 0.681, 0.8543], ["Sc", 0.8581, 0.3822, 0.6924], ["O", 0.2701, 0.4449, 0.6333], ["Sc", 0.0934, 0.0851, 0.4551], ["Sc", 0.1259, 0.1049, 0.1181], ["Mg", 0.7678, 0.8282, 0.2495], ["N", 0.4617, 0.015, 0.6907], ["O", 0.6232, 0.7534, 0.7819], ["O", 0.3791, 0.6073, 0.8086], ["Sc", 0.3912, 0.4192, 0.5023], ["O", 0.8057, 0.2328, 0.2919], ["N", 0.755, 0.5319, 0.6535], ["N", 0.9629, 0.106, 0.0248], ["O", 0.4253, 0.787, 0.5586], ["Sc", 0.2076, 0.6678, 0.3201]]}, "structure_after_r2scan": {"lattice_angstrom": [[11.333, -0.013, -0.168], [-0.013, 11.248, -0.102], [-0.168, -0.102, 11.176]], "sites_fractional": [["O", 0.3319, 0.3904, 0.9638], ["O", 0.0837, 0.27, 0.4665], ["O", 0.5, 0.5545, 0.5732], ["N", 0.286, 0.0754, 0.4479], ["Mg", 0.6648, 0.4294, 0.3594], ["O", 0.9026, 0.9651, 0.7836], ["O", 0.6801, 0.8061, 0.552], ["Mg", 0.2825, 0.9346, 0.3198], ["Sc", 0.9388, 0.5963, 0.2893], ["Mg", 0.9201, 0.5415, 0.9674], ["N", 0.252, 0.0874, 0.9592], ["Mg", 0.023, 0.7439, 0.4905], ["Sc", 0.6996, 0.5762, 0.8327], ["Sc", 0.7534, 0.6405, 0.4941], ["Mg", 0.4318, 0.0247, 0.8693], ["O", 0.7343, 0.9211, 0.9184], ["Mg", 0.6599, 0.3269, 0.9067], ["Sc", 0.1413, 0.1248, 0.8114], ["Sc", 0.2174, 0.6625, 0.8357], ["Sc", 0.9264, 0.9296, 0.9628], ["O", 0.8107, 0.4253, 0.8702], ["N", 0.1494, 0.8525, 0.4168], ["O", 0.0846, 0.8433, 0.9083], ["O", 0.7987, 0.9971, 0.3465], ["Sc", 0.6086, 0.8064, 0.9714], ["Sc", 0.4241, 0.7414, 0.128], ["O", 0.0335, 0.0776, 0.2819], ["N", 0.9076, 0.7705, 0.6272], ["O", 0.8251, 0.4868, 0.4041], ["N", 0.1839, 0.9317, 0.1576], ["O", 0.988, 0.2287, 0.7612], ["Mg", 0.9283, 0.6131, 0.7063], ["O", 0.8179, 0.2552, 0.5517], ["Sc", 0.7033, 0.1329, 0.4295], ["Sc", 0.8659, 0.082, 0.1989], ["O", 0.6548, 0.4128, 0.1829], ["Sc", 0.3706, 0.2155, 0.0256], ["Sc", 0.9077, 0.2497, 0.9234], ["N", 0.3258, 0.5711, 0.4098], ["O", 0.1826, 0.9997, 0.6806], ["Sc", 0.7717, 0.8206, 0.7465], ["N", 0.8687, 0.751, 0.3767], ["O", 0.7508, 0.1947, 0.8037], ["N", 0.4584, 0.1583, 0.1785], ["Mg", 0.1065, 0.7178, 0.0421], ["Sc", 0.1646, 0.4252, 0.039], ["O", 0.0811, 0.5957, 0.4228], ["Sc", 0.0409, 0.8786, 0.2575], ["N", 0.8367, 0.5648, 0.1326], ["N", 0.4711, 0.288, 0.6266], ["Sc", 0.3331, 0.1349, 0.6216], ["Sc", 0.5418, 0.9782, 0.1931], ["Sc", 0.8304, 0.8979, 0.4958], ["Sc", 0.654, 0.5994, 0.1603], ["O", 0.758, 0.255, 0.0387], ["Sc", 0.2601, 0.866, 0.5747], ["O", 0.2049, 0.5007, 0.1973], ["Sc", 0.4311, 0.1719, 0.3602], ["N", 0.2441, 0.2414, 0.7425], ["O", 0.6072, 0.6219, 0.9837], ["Mg", 0.4564, 0.5278, 0.9589], ["Mg", 0.1155, 0.3337, 0.6453], ["O", 0.702, 0.046, 0.5934], ["Mg", 0.5917, 0.4343, 0.6508], ["O", 0.9918, 0.3994, 0.271], ["O", 0.3386, 0.3363, 0.3528], ["N", 0.4525, 0.8989, 0.0057], ["O", 0.3684, 0.7805, 0.2907], ["N", 0.1701, 0.7345, 0.6672], ["N", 0.5482, 0.0229, 0.3824], ["O", 0.989, 0.3758, 0.0233], ["Sc", 0.0388, 0.8774, 0.7119], ["O", 0.2764, 0.7223, 0.0073], ["Sc", 0.3632, 0.3761, 0.7704], ["Sc", 0.5822, 0.1603, 0.7118], ["Sc", 0.2585, 0.9086, 0.9996], ["Sc", 0.8475, 0.3863, 0.1524], ["N", 0.5313, 0.1771, 0.9096], ["O", 0.8948, 0.9016, 0.141], ["Mg", 0.3706, 0.4757, 0.2491], ["Sc", 0.5496, 0.9366, 0.547], ["O", 0.9651, 0.0124, 0.5566], ["Mg", 0.1905, 0.5825, 0.5588], ["O", 0.0949, 0.5726, 0.9365], ["Mg", 0.472, 0.6799, 0.6962], ["O", 0.5578, 0.4402, 0.8262], ["O", 0.4557, 0.5677, 0.139], ["O", 0.5918, 0.272, 0.3731], ["Mg", 0.8634, 0.1107, 0.674], ["Sc", 0.1607, 0.3492, 0.3019], ["O", 0.9987, 0.4621, 0.6567], ["Sc", 0.6255, 0.2374, 0.1864], ["O", 0.6178, 0.598, 0.3626], ["N", 0.6116, 0.7937, 0.1653], ["Sc", 0.9146, 0.3316, 0.4189], ["O", 0.0614, 0.7049, 0.2024], ["O", 0.6857, 0.0639, 0.1381], ["Sc", 0.6886, 0.0937, 0.9575], ["O", 0.1974, 0.2694, 0.1423], ["Sc", 0.4675, 0.6761, 0.4263], ["O", 0.8502, 0.6787, 0.855], ["Sc", 0.851, 0.3774, 0.6909], ["O", 0.2575, 0.4439, 0.6282], ["Sc", 0.0988, 0.0794, 0.4566], ["Sc", 0.1267, 0.1043, 0.1144], ["Mg", 0.7719, 0.8363, 0.2432], ["N", 0.4636, 0.0253, 0.6888], ["O", 0.6147, 0.7394, 0.7858], ["O", 0.3704, 0.5895, 0.8095], ["Sc", 0.383, 0.4253, 0.509], ["O", 0.8089, 0.238, 0.2896], ["N", 0.7496, 0.5271, 0.6527], ["N", 0.9634, 0.1013, 0.0194], ["O", 0.4256, 0.7947, 0.5614], ["Sc", 0.2057, 0.6686, 0.3148]]}, "run_times": ["r²SCAN and HSE06 on the channel's crystal in our DFT code (4 atoms): 11 s on 16 vCPUs (Intel Xeon).", "melt, quench and vibrations of the glass with PET-MAD, 6 runs (115 atoms): 1,819 to 2,523 s each on 4 vCPUs (AMD EPYC).", "r²SCAN relaxation of the glass in our DFT code, 6 runs (115 atoms): 99 to 1,086 s each on 16 vCPUs (AMD EPYC, Intel Xeon).", "levels of the glass in our DFT code, once with HSE06 and twice with dielectric-dependent PBE0, 6 runs (115 atoms): 257 to 547 s each on 16 vCPUs (AMD EPYC).", "melt and quench of the insulator on the channel with PET-MAD, 10 runs (300 atoms): 1,088 to 1,897 s each on 16 vCPUs (AMD EPYC, Intel Xeon).", "r²SCAN relaxation of the stack in our DFT code, 10 runs (390 atoms): 374 to 1,175 s each on 16 vCPUs (AMD EPYC, Intel Xeon)."]}